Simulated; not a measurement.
{"formula": "Ca2NiRh4As3", "space_group": "P-4m2", "property": "plasma frequency and Fermi velocity", "method": {"name": "r²SCAN", "program": "The DFT code and BoltzTraP2 26.3.1", "known_error": "In our tests on 28 metals, its plasma frequencies missed the measured ones by 13% in the median and were mostly too high, most of all in the magnets Fe and FeSn, at 1.7 and 2.6 times the measured."}, "notes": ["BoltzTraP2 interpolated the bands from 720 irreducible k-points. The sums over the Fermi surface are at 300 K, without spin–orbit coupling. The plasma frequency is Drude's, unscreened. All electrons are taken to have one mean free path λ, which isn't calculated. Correlations that make electrons heavier are left out.", "These are the figures of the magnetic order that is given, and can change much with that order.", "The remaining notes are on the crystal's structure and ground state.", "r²SCAN can give a metal moments that are too large, or that the real one lacks, and can choose the wrong order."], "values": {"plasma_frequency_eV": 3.02, "rms_fermi_velocity_1e5_m_per_s": 3.54, "resistivity_times_mean_free_path_1e-16_ohm_m2": 20.6, "lowest_plasma_frequency_eV": 2.66, "highest_plasma_frequency_eV": 3.19, "resistivity_times_mean_free_path_along_best_axis_1e-16_ohm_m2": 18.4, "resistivity_times_mean_free_path_along_worst_axis_1e-16_ohm_m2": 26.9, "spin_polarisation_of_current_percent": 33}, "structure": {"cell": {"a": 4.148, "c": 10.027}, "sites": [["Ca", "2g", 0, 0.5, 0.2414], ["Ni", "1a", 0, 0, 0], ["Rh", "1c", 0.5, 0.5, 0.5], ["Rh", "1d", 0, 0, 0.5], ["Rh", "2g", 0, 0.5, 0.8743], ["As", "1b", 0.5, 0.5, 0], ["As", "2g", 0, 0.5, 0.6373]], "relaxed_in": "r²SCAN", "starting_structure": "a calculated one from the Alexandria database"}, "ground_state": {"method": "r²SCAN", "program": "dft", "energy_above_hull_meV_per_atom": 43, "magnetic_order": "ferromagnetic"}, "notes_on_the_results": {"notes": ["The plasma frequency is 3.19 eV in the ab plane and 2.66 along c, with a root mean square of 3.02.", "The resistivity times λ is 18.4 × 10⁻¹⁶ Ω m² in the ab plane and 26.9 along c, with a harmonic mean of 20.6.", "The mean plasma frequency is 2.47 eV for the majority spin and 1.74 eV for the minority spin, which add in squares. In these sums the two spins have 0.26 and 0.22 states per eV and atom, with root-mean-square velocities of 3.95 and 3.00 × 10⁵ m/s. With one relaxation time, the current's spin polarisation is 33%, in favour of the majority spin."]}, "run_times": {"this_property": ["r²SCAN single point with band energies, 8 runs (10 atoms, 576 k-points, spin-polarised): from 26 s (bands at 56 k-points) to 64 s (bands at 360 k-points) on 16 vCPUs, summing to 6.9 min.", "BoltzTraP2, band interpolation and Boltzmann transport, 4 runs (10 atoms): from 4 s (15 bands, 56 irreducible k-points) to 7 s (16 bands, 720 irreducible k-points) on 4 vCPUs (Intel Xeon), summing to 20 s.", "Together these used 1.9 vCPU-hours."]}}